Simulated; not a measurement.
{"formula": "KCaInCl6", "space_group": "P-31c", "property": "orbital make-up of the electronic states", "method": {"name": "r²SCAN+rVV10, with Löwdin's projections of the states", "program": "our DFT code", "known_error": "In our tests on 61 crystals, our DFT code and VASP agreed within 0.05 eV on a centre and 1 point on a share nine times in ten, but another choice of orbitals often changes a share by 10 to 60% of itself, and typically moves a centre by 0.1 eV, or by 0.3 for an early metal's d and 0.7 for a metal's p."}, "notes": ["Our DFT code projects the states on free atoms' orbitals, made orthogonal by Löwdin's method, and our own script averages over energy, so counts and shares are approximate.", "A shell's centre is the mean energy of the middle 80% of its filled states, over all its element's atoms, and its marks are the means around their 10% and 90% points. Its count includes its share of the bonds, so a formally empty shell has one too.", "Energies are from the valence-band top, and states are counted down to −17 eV. A shell may have gaps between its marks, so its centre is a mean and needn't be a level. Weight in a distant band can pull a mark far out, and the centre too.", "The shares of the highest filled and the lowest empty state are means over any states that are degenerate with them. Those within 0.3 eV can differ, since a flatter band nearby can outweigh that state.", "The rest of the states lies in shells that aren't named, such as most elements' outer s, or in no orbital, as between the atoms. Most metals' empty p shells aren't projected on, so their neighbours' counts and shares take in part of that weight.", "The empty d shell of Ca is projected on for the shares, and not for the counts.", "The d shell of Ca is wide enough to take in part of the neighbours' states, so its weight in the filled states can be too high.", "These states are calculated without spin–orbit coupling, which would split In 5p.", "The remaining notes are on the crystal's structure and ground state.", "The gap of a halide in r²SCAN+rVV10 is typically 25 to 35% too narrow, by our tests."], "structure": {"cell": {"a": 6.865, "c": 12.956}, "sites": [["K", "2b", 0, 0, 0], ["Ca", "2c", "1/3", "2/3", 0.25], ["In", "2d", "2/3", "1/3", 0.25], ["Cl", "12i", 0.0219, 0.379, 0.6365]], "relaxed_in": "r²SCAN+rVV10", "starting_structure": "a calculated one from the Alexandria database"}, "values": {"filled_shells": {"K 3p": {"electrons_per_atom": 6.0, "centre_eV": -10.74, "lower_mark_eV": -10.8, "upper_mark_eV": -10.7}, "In 5s": {"electrons_per_atom": 0.8, "centre_eV": -5.58, "lower_mark_eV": -13.7, "upper_mark_eV": -4.1}, "In 5p": {"electrons_per_atom": 1.4, "centre_eV": null, "lower_mark_eV": null, "upper_mark_eV": -2.1}, "Cl 3p": {"electrons_per_atom": 5.6, "centre_eV": -0.91, "lower_mark_eV": -2.4, "upper_mark_eV": -0.1}}, "shares_within_0.3_eV_of_the_valence_band_top_percent": {"Cl 3p": 98, "Ca 3d": 1, "the rest": 1}, "shares_within_0.3_eV_of_the_conduction_band_bottom_percent": {"In 5s": 50, "Cl 3p": 31, "Ca 3d": 6, "the rest": 13}, "shares_of_the_highest_filled_state_percent": {"Cl 3p": 99, "Ca 3d": 1}, "shares_of_the_lowest_empty_state_percent": {"In 5s": 44, "Cl 3p": 24, "Ca 3d": 4, "the rest": 28}}, "ground_state": {"method": "r²SCAN+rVV10", "program": "our DFT code", "energy_above_hull_meV_per_atom": 9, "magnetic_order": "none"}, "notes_on_the_results": {"notes": ["Part of In 5p lies far down, among the s bands, which pull its lower mark down to −13.3 eV, and can pull its centre too, which comes out at −6.58 eV, so neither is given as a value.", "The highest energy at which K 3p holds most of the states is −10.67 eV, and the next band begins 6.40 eV above that."]}, "run_times": {"this_property": ["Our DFT code, r²SCAN+rVV10 single point with density of states, 2 runs (18 atoms, 75 k-points, 500-point k-mesh for the density of states): 17 to 42 s each on 16 vCPUs.", "Of these, the runs added for the analysis of the shells (methods run: r²SCAN+rVV10) used 4.5 vCPU-minutes.", "Of these, the runs added for the analysis of the band edges (methods run: r²SCAN+rVV10) used 11 vCPU-minutes.", "A calculation may also rest on runs that weren't added for it."]}}